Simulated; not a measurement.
{"formula": "MgHf2Rh3", "space_group": "P4/mmm", "property": "orbital make-up of the electronic states", "method": {"name": "r²SCAN, with Löwdin's projections of the states", "program": "our DFT code", "known_error": "In our tests on 61 crystals, our DFT code and VASP agreed within 0.05 eV on a centre and 1 point on a share nine times in ten, but another choice of orbitals often changes a share by 10 to 60% of itself, and typically moves a centre by 0.1 eV, or by 0.3 for an early metal's d and 0.7 for a metal's p."}, "notes": ["Our DFT code projects the states on free atoms' orbitals, made orthogonal by Löwdin's method, and our own script averages over energy, so counts and shares are approximate.", "A shell's centre is the mean energy of the middle 80% of its filled states, over all its element's atoms, and its marks are the means around their 10% and 90% points. Its count includes its share of the bonds, so a formally empty shell has one too.", "Energies are from the Fermi level, and states are counted down to −12 eV, or −17 for Hf 5d. A shell may have gaps between its marks, so its centre is a mean and needn't be a level. Weight in a distant band can pull a mark far out, and the centre too.", "Densities of states are of both spins, and are converged to about 5%, except beside narrow peaks and in dips. Those at the Fermi level are averaged over about 0.1 eV, so beside a steep edge they take in its tail.", "The rest of the states lies in shells that aren't named, such as most elements' outer s, or in no orbital, as between the atoms. Most metals' empty p shells aren't projected on, so their neighbours' counts and shares take in part of that weight.", "These states are calculated without spin–orbit coupling, which would split Hf 5d."], "structure": {"cell": {"a": 3.262, "c": 9.346}, "sites": [["Mg", "1a", 0, 0, 0], ["Hf", "2g", 0, 0, 0.3251], ["Rh", "1d", 0.5, 0.5, 0.5], ["Rh", "2h", 0.5, 0.5, 0.1714]], "relaxed_in": "r²SCAN", "starting_structure": "a calculated one from the Alexandria database"}, "values": {"filled_shells": {"Hf 5d": {"electrons_per_atom": 2.9, "centre_eV": -3.47, "lower_mark_eV": -5.2, "upper_mark_eV": -1.1}, "Rh 4d": {"electrons_per_atom": 8.4, "centre_eV": -3.24, "lower_mark_eV": -4.8, "upper_mark_eV": -1.8}}, "states_at_the_fermi_level_per_eV_per_atom": 0.47, "mean_states_per_eV_per_atom_in_ranges_from_the_fermi_level": {"−1.5 to 0 eV": 0.33, "−0.3 to 0 eV": 0.38, "0 to 0.3 eV": 0.52, "0 to 1.5 eV": 0.8}, "shares_at_the_fermi_level_percent": {"Rh 4d": 46, "Hf 5d": 28, "the rest": 26}, "states_at_the_fermi_level_per_eV_per_atom_of_its_element": {"Hf 5d": 0.4, "Rh 4d": 0.43}}, "ground_state": {"method": "r²SCAN", "program": "our DFT code", "energy_above_hull_meV_per_atom": 25, "magnetic_order": "none"}, "notes_on_the_results": {"notes": ["Within 1.5 eV of the Fermi level the density of states, per eV and atom and averaged over about 0.1 eV, is highest (1.02) at +0.70 eV. Within 1.5 eV of the Fermi level it is lowest (0.22) at −0.65 eV."]}, "run_times": {"this_property": ["Our DFT code, r²SCAN single point with density of states (6 atoms, 484 k-points, 2,800-point k-mesh for the density of states): 40 s on 4 vCPUs (AMD EPYC)."]}}